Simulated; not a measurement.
{"formula": "Mg4Ni3Cu", "space_group": "P4/mmm", "property": "Bader charges", "method": {"name": "r²SCAN, with Bader's analysis of the density", "program": "our DFT code", "known_error": "In our tests on over 100 crystals, our DFT code's and VASP's mean charges of an element differed by 0.01 e in the median, and by about 0.3 e at most, in perchlorates, where our DFT code's match a calculation with all the electrons."}, "notes": ["A Bader charge is not an oxidation state: in a salt it's usually smaller, and in an alloy it also counts how the atoms share the space.", "Our own script averages the atoms' charges, and gives any maximum of the density on a bond between two like atoms of a non-metal or metalloid to those atoms.", "Electrons between the atoms, as in an electride, count as an atom's unless the density has a maximum there."], "caution": "The crystal's structure or ground state is in some doubt; see the notes after the results.", "structure": {"cell": {"a": 4.315, "c": 6.057}, "sites": [["Mg", "4i", 0, 0.5, 0.2462], ["Ni", "1a", 0, 0, 0], ["Ni", "1b", 0, 0, 0.5], ["Ni", "1c", 0.5, 0.5, 0], ["Cu", "1d", 0.5, 0.5, 0.5]], "relaxed_in": "r²SCAN", "starting_structure": "a calculated one from the Alexandria database"}, "values": {"mean_charges_e": {"Mg": 1.56, "Ni": -1.61, "Cu": -1.4}, "mean_basin_volumes_Å3": {"Mg": 5.5, "Ni": 22.9, "Cu": 22.2}}, "ground_state": {"method": "r²SCAN", "program": "our DFT code", "energy_above_hull_meV_per_atom": 64, "magnetic_order": "ferromagnetic"}, "notes_on_the_results": {"notes": ["The remaining notes are on the crystal's structure and ground state.", "DFT often gives a metal weak moments that the real one lacks, so this one's may not be real."]}, "run_times": {"this_property": ["Our DFT code, r²SCAN single point with Bader charges (8 atoms, 768 k-points, spin-polarised): 54 s on 4 vCPUs (AMD EPYC)."]}}